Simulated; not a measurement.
{"formula": "C10H16ClN2S4Sb", "space_group": "P-1", "property": "spin–orbit splittings at the band edges", "method": {"name": "r²SCAN with spin–orbit coupling", "program": "dft", "known_error": "In our tests on 11 semiconductors with no atom heavier than tellurium, r²SCAN's split-off energies were typically 5% under the measured ones (in Carrier and Wei, arXiv:cond-mat/0403409), while its gaps are usually too narrow, and its spin splittings have had only one test against measurement (Sakano et al., arXiv:1205.3005)."}, "notes": ["The bands, and so the gap, were made self-consistent with spin–orbit coupling, with no atom moved.", "The crystal has an inversion, which with time reversal keeps every level twofold, so no band's spins are split.", "Coordinates of k are in the reciprocal axes of the conventional cell.", "The remaining notes are on the crystal's structure and ground state.", "In a crystal of molecules, the gap in r²SCAN+rVV10 was typically 35 to 45% narrower than by G₀W₀ in our tests."], "structure": {"cell": {"a": 6.221, "b": 10.263, "c": 13.105, "alpha": 111.06, "beta": 91.19, "gamma": 102.71}, "sites": [["N", "2i", 0.1199, 0.2443, 0.0772], ["N", "2i", 0.3429, 0.87, 0.5733], ["H", "2i", -0.0044, 0.8408, 0.5605], ["H", "2i", 0.0462, 0.8952, 0.7412], ["H", "2i", 0.0625, 0.3838, 0.5971], ["H", "2i", 0.049, 0.4389, 0.1752], ["H", "2i", 0.0921, 0.039, 0.0839], ["H", "2i", 0.13, 0.905, 0.4636], ["H", "2i", 0.1496, 0.6684, 0.9407], ["H", "2i", 0.126, 0.2823, 0.3048], ["H", "2i", 0.189, 0.6764, 0.3552], ["H", "2i", 0.2345, 0.6793, 0.7413], ["H", "2i", 0.1455, 0.5934, 0.5571], ["H", "2i", 0.2925, 0.8409, 0.8587], ["H", "2i", 0.2943, 0.5235, 0.4438], ["H", "2i", 0.3306, 0.1717, 0.1606], ["H", "2i", 0.4307, 0.25, 0.5035], ["H", "2i", 0.4871, 0.2526, 0.3715], ["Sb", "2i", 0.4623, 0.6931, 0.1709], ["C", "2i", 0.0413, 0.6713, 0.8754], ["C", "2i", 0.0199, 0.1957, 0.2349], ["C", "2i", 0.1097, 0.6767, 0.429], ["C", "2i", 0.1282, 0.8314, 0.5066], ["C", "2i", 0.1606, 0.75, 0.8064], ["C", "2i", 0.1538, 0.1524, 0.1375], ["C", "2i", 0.2351, 0.2558, 0.9966], ["C", "2i", 0.2421, 0.6187, 0.495], ["C", "2i", 0.4327, 0.0002, 0.6468], ["C", "2i", 0.4398, 0.7453, 0.5513], ["S", "2i", 0.2065, 0.3761, 0.9352], ["S", "2i", 0.2755, 0.1278, 0.6696], ["S", "2i", 0.3133, 0.9546, 0.2826], ["S", "2i", 0.4177, 0.1498, 0.9476], ["Cl", "2i", 0.4711, 0.494, 0.7422]], "relaxed_in": "r²SCAN+rVV10", "starting_structure": "a measured one from the Crystallography Open Database"}, "values": {"r²SCAN_gap_without_the_coupling_eV": 2.93, "r²SCAN_gap_with_the_coupling_eV": 2.9, "valence_top_at": "near k = (0.33, −0.17, 0.25)", "conduction_bottom_at": "zone-boundary point k = (0, 0, 0.5)", "valence_spin_splitting_meV": 0, "valence_spin_splitting_coefficient_α_eV_Å": 0, "conduction_spin_splitting_meV": 0, "conduction_spin_splitting_coefficient_α_eV_Å": 0}, "ground_state": {"method": "r²SCAN+rVV10", "program": "dft", "energy_above_hull_meV_per_atom": 138, "magnetic_order": "none"}, "notes_on_the_results": {"notes": ["Without the coupling, neither edge is a threefold level that lies clear of the other bands, so no split-off energy is given.", "The remaining notes are on the crystal's structure and ground state.", "Its volume ends 5% smaller than in the measured structure from which it began. The calculation leaves out thermal and zero-point expansion."]}, "run_times": {"this_property": ["r²SCAN single point, 2 runs (68 atoms): 9 s (18 k-points) and 52 s (72 k-points) on 16 vCPUs.", "r²SCAN single point with band energies, 2 runs (68 atoms, 18 k-points): 16 s (bands at 45 k-points) and 31 s (bands at 66 k-points) on 16 vCPUs (AMD EPYC).", "r²SCAN+SOC single point with band energies (68 atoms, 18 k-points, with a search for the band edges over many further k-points): 81 s on 16 vCPUs (Intel Xeon).", "Together these used 50 vCPU-minutes."]}}